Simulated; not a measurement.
{"formula": "Ba2HfSe2S2", "space_group": "I4/mmm", "property": "point defect", "of": {"defect": "S on Se's site"}, "method": {"name": "DD-RSH-CAM supercell at one k-point, with the atoms held where r²SCAN+rVV10 left them after a search in PBEsol, and corrected for its size", "program": "VASP 6.6.1, with our DFT code for the band gap and the permittivities, and pydefect 0.10.1 for the correction"}, "notes": ["Charges from +2 to −2 were calculated, in a supercell of 56 atoms whose images lie 9.9 Å apart. There, at one mean-value k-point, away from Γ, VASP relaxed 16 defect structures with PBEsol, and then, with r²SCAN+rVV10, the best at each charge that the defect held. A relaxation stops, often at its first step in the second functional, once it is predicted to gain under 4 meV more in the first or 8 meV in the second, and that gain is counted. One that runs out of steps may have up to 50 meV left. The size correction (after Kumagai and Oba) uses a static permittivity of 17 to 30 by axis.", "An electron that might trap itself beside it wasn't sought. Only the nearest neighbours are listed, so longer bonds may be left out.", "The remaining notes are on the crystal's structure and ground state.", "With spin–orbit coupling a gap in r²SCAN+rVV10 is usually too narrow, so it needn't be nearer the real one than the gap without."], "caution": "Some of these results are doubtful; see the notes after them.", "structure": {"cell": {"a": 4.939, "c": 16.352}, "sites": [["Ba", "4e", 0, 0, 0.3611], ["Hf", "2a", 0, 0, 0], ["Se", "4e", 0, 0, 0.1644], ["S", "4c", 0, 0.5, 0]], "relaxed_in": "r²SCAN+rVV10", "starting_structure": "a calculated one from the Alexandria database"}, "values": {"host_band_gap_eV": 1.74, "stable_charges": null, "transition_levels": [{"charges": "+1/0", "above_valence_band_eV": null, "below_conduction_band_eV": null}]}, "ground_state": {"method": "r²SCAN+rVV10", "program": "our DFT code", "energy_above_hull_meV_per_atom": 0, "magnetic_order": "none"}, "notes_on_the_results": {"notes": ["VASP then ran DD-RSH-CAM on three of the defect's structures and on the perfect cell, with the atoms held. Those are the states that were stable in r²SCAN or might become so, and the hybrid hasn't tested any other charge. The valence-band top is the perfect cell's highest level, moved by r²SCAN's step from its k-point to the true top, and the gap of 1.7 eV is DD-RSH-CAM's by our DFT code. These values leave out spin–orbit coupling, which narrows the ground state's gap by 0.11 eV. DD-RSH-CAM's share of exact exchange falls from 100% at short range to 15% at long range, which is the inverse of the crystal's electronic permittivity, and is half way between at 0.4 Å. Where a band edge is made of d levels whose shell isn't full, DD-RSH-CAM's gap can be far too wide: by 1 to 3 eV in the monoxides from MnO to NiO (Liu et al., 2020, J. Phys.: Condens. Matter 32, 015502). In our tests it is 0.7 eV too wide in TiO₂, whose shell is empty, and in LiCoO₂, whose cobalt has no moment, it is 6.5 eV where HSE06 gives 4.2.", "The study in r²SCAN has these doubts. At a charge of +1 no opposite charge draws the hole, and the perfect crystal may trap one about as deeply, as it did in about half of our other such cases. So that charge's energy and levels aren't settled. Whether a charge more positive than 0 is stable isn't known, since that turns on an energy that this method can't give. The hybrid ran only on its structures, so a level beside a charge of +1 isn't settled here either.", "As the Fermi level rises through the gap, the defect's charge seems to go from +1 to 0. (+1/0) isn't settled, and came out 0.17 eV above the valence-band top and 1.57 eV below the conduction-band bottom. No negative state was found to be stable in the gap.", "Counting from the valence-band top, the study from r²SCAN+rVV10's energies, in HSE06's gap of 1.4 eV, has (+1/0) at 0.11 eV. That puts (+1/0) 1.29 eV below HSE06's conduction-band bottom. That study's energy at a charge of +1 isn't plain r²SCAN's, whose self-interaction tends to spread a carrier. The trapped hole's energy is taken from its orbital, as calculated in the same structure without that carrier. Not all of that study's levels are settled.", "At a charge of 0, it has 1 Hf at 2.51 Å and 5 Ba at 3.22 to 3.53 Å, where Se had 1 Hf at 2.69 Å and 5 Ba at 3.22 to 3.52 Å. At a charge of +1, with one unpaired electron and 62% of the atoms' spin on one Se and one S, it has 1 Hf at 2.43 Å and 5 Ba at 3.22 to 3.61 Å, where Se had 1 Hf at 2.69 Å and 5 Ba at 3.22 to 3.52 Å.", "In DD-RSH-CAM some of the charge is in a band at a charge of −1, so that state is left out.", "The remaining notes are on the crystal's structure and ground state.", "At its size, the gap in r²SCAN+rVV10 is typically 20 to 40% too narrow, by our tests, and can be under half the real one."], "on_the_method": {"known_error": "This sort of defect wasn't checked systematically, but donors' levels deeper than 0.1 eV were 0.4 eV from measured ones on average, and anion vacancies' 0.2 eV."}}, "run_times": {"this_property": ["Our DFT code, r²SCAN DFPT permittivity and Born charges with their ground state (7 atoms, 147 k-points, further k-points of its own for the field's response): 23 s on 16 vCPUs (AMD EPYC).", "Our DFT code, RPA@r²SCAN dielectric matrix at one q-point with its ground state (7 atoms, 9 k-points, 832 empty bands, 150 eV screening cutoff): 9 s on 16 vCPUs (AMD EPYC).", "Our DFT code, DD-RSH-CAM single point (7 atoms, 72 k-points): 25 s on 16 vCPUs (AMD EPYC).", "Our DFT code, DD-RSH-CAM's screened stand-in single point with band energies (7 atoms, 72 k-points, bands at 1 k-point): 66 s on 16 vCPUs (Intel Xeon).", "Our DFT code, r²SCAN single point, 2 runs (7 atoms): 9 s (75 k-points) and 11 s (243 k-points) on 4 vCPUs (AMD EPYC).", "Our DFT code, r²SCAN single point with band energies, 2 runs (7 atoms, 147 k-points): 10 s (bands at 7 k-points) and 16 s (bands at 65 k-points) on 4 vCPUs (AMD EPYC).", "Our DFT code, HSE06 single point with band energies (7 atoms, 72 k-points, bands at 1 k-point): 33 s on 16 vCPUs (AMD EPYC).", "Our DFT code, r²SCAN single point with band energies (7 atoms, 147 k-points, bands at 4 k-points): 15 s on 4 vCPUs (Intel Xeon).", "Our DFT code, r²SCAN DFPT Γ-point phonons, permittivity and Born charges with their ground state (7 atoms, 147 k-points, further k-points of its own for the field's response): 24 s on 16 vCPUs (AMD EPYC).", "pydefect, finite-size charge corrections, 22 runs: 2 to 5 s each on 4 vCPUs, summing to 54 s.", "Its runs, timed or not, include those on the perfect crystal, and the semilocal search for the defect's structures."]}}